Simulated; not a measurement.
{"formula": "Ba8RhIn2", "space_group": "C2/m", "property": "relaxed structure and formation energy", "method": {"name": "r²SCAN", "program": "dft", "known_error": "On alloys and other crystals with few anions or none in our tests, it missed measured formation enthalpies by 0.05 eV per atom and volumes by 1.5% on average. Its competing phases and elements may have used any of our builds. Put on one zero, their energies agreed within 0.13 meV per atom in nine of ten, but about one magnetic run in fifty ended in another state."}, "notes": ["The hull is built from a list of measured and predicted phases of these elements, in the same method. Most of those were relaxed by a learned potential and then loosely by DFT, which in a few left the potential's cell as it was.", "In our tests the cohesive energies of 22 transition metals missed by 0.4 eV per atom on average, and a compound carries its elements' errors in proportion.", "The states at the Fermi level are averaged over about 0.1 eV.", "A label such as Ba1 counts that element's sites, in the structure's order.", "The formation energy is relative to bcc Ba, fcc Rh and tetragonal In.", "Our list of phases has no other structure of this formula, so none was compared.", "r²SCAN can give a metal moments that are too large, or that the real one lacks, and can choose the wrong order."], "caution": "Some of these results are doubtful; see the notes after them.", "structure": {"cell": {"a": 25.916, "b": 4.677, "c": 9.314, "beta": 92.8}, "sites": [["Ba", "4i", 0.1072, 0, 0.5207], ["Ba", "4i", 0.1177, 0, 0.0026], ["Ba", "4i", 0.2604, 0, 0.2752], ["Ba", "4i", 0.4898, 0, 0.7845], ["Rh", "2a", 0, 0, 0], ["In", "4i", 0.3421, 0, 0.718]], "relaxed_in": "r²SCAN", "before_relaxation": {"source": "a calculated one from the Alexandria database", "space_group": "C2/m", "cell": {"a": 25.439, "b": 4.634, "c": 9.546, "beta": 93.09}, "sites": [["Ba", "4i", 0.102, 0, 0.523], ["Ba", "4i", 0.1215, 0, 0.0061], ["Ba", "4i", 0.263, 0, 0.291], ["Ba", "4i", 0.4909, 0, 0.7846], ["Rh", "2a", 0, 0, 0], ["In", "4i", 0.3417, 0, 0.71]]}}, "values": {"formation_energy_eV_per_atom": -0.284, "energy_above_hull_meV_per_atom": 51, "cohesive_energy_eV_per_atom": 2.7, "band_gap_eV": 0.0, "states_at_fermi_level_per_eV_per_atom": 0.65, "unenhanced_sommerfeld_coefficient_mJ_per_K2_per_mol_of_atoms": 1.54, "density_g_per_cm3": 4.22, "volume_Å3_per_atom": 51.25, "magnetic_order": "ferrimagnetic", "kind_of_order_is_decided_in_this_method": false, "net_moment_μB_per_formula_unit": 0.17, "dimensions_of_bonding": 3, "is_polar": false, "nearest_neighbours_Å": {"Ba–Rh": 3.05, "Ba–In": 3.52}, "neighbours": {"Ba1": "2 In at 3.52 Å (83° apart) and 5 Ba (2 at 4.38, 1 at 4.48 and 2 at 4.50 Å)", "Ba2": "1 Rh at 3.05 Å, 2 In at 3.61 Å and 6 Ba at 4.21 to 4.48 Å", "Ba3": "2 In at 3.54 Å (83° apart) and 3 Ba (1 at 4.38 and 2 at 4.50 Å)", "Ba4": "2 Rh at 3.08 Å (99° apart), 1 In at 3.85 Å and 7 Ba at 4.02 to 4.46 Å", "Rh": "6 Ba (2 at 3.05 and 4 at 3.08 Å) [octahedron, angles 81 to 99°]", "In": "7 Ba at 3.52 to 3.85 Å"}, "lowest_mixture_of_other_formulas": [{"formula": "Ba28In11", "space_group": "Imm2", "share_of_atoms": 0.626, "formation_energy_eV_per_atom": -0.395, "structure_is_by_analogy": true}, {"formula": "Ba3Rh", "space_group": "C2/m", "share_of_atoms": 0.364, "formation_energy_eV_per_atom": -0.224, "structure_is_by_analogy": true}, {"formula": "BaIn", "space_group": "Cmcm", "share_of_atoms": 0.011, "formation_energy_eV_per_atom": -0.579, "structure_is_from": "the Materials Project"}], "energy_above_that_mixture_meV_per_atom": 51}, "notes_on_the_results": {"notes": ["DFT reaches this structure both by itself and after a learned potential has taken the relaxation's first steps. No distortion of lower symmetry was looked for, except any that an order of spins or orbitals brings, so the crystal may be unstable against one.", "The magnetic order is undecided, since a rougher run with opposed spins, which are slight within the atomic spheres, ended near or below parallel spins and wasn't followed up.", "In its magnetic order, a distortion shifts atoms by up to 0.09 Å, which is averaged out in the structure that is given."]}, "run_times": {"relaxation_and_ground_state": ["The learned potential PET-MAD, first guess at the structure, which DFT may not use (11 atoms): 14 s on 4 vCPUs (AMD EPYC).", "r²SCAN single point, 3 runs (11 atoms): from 18 s (60 k-points, light settings) to 48 s (25 k-points, spin-polarised) on 4 vCPUs (AMD EPYC), summing to 1.7 min.", "r²SCAN single point, 13 runs (spin-polarised, light settings): from 16 s (11 atoms, 80 k-points) to 2.1 min (22 atoms, 40 k-points) on 16 vCPUs, summing to 11 min.", "r²SCAN relaxation, 12 runs: from 28 s (11 atoms, 80 k-points, 8 steps) to 5.6 min (22 atoms, 36 k-points, spin-polarised, 9 steps) on 16 vCPUs (AMD EPYC), summing to 24 min.", "r²SCAN single point with band energies (22 atoms, 144 k-points, bands at 98 k-points, spin-polarised): 4.2 min on 16 vCPUs (AMD EPYC).", "Together these used 11 vCPU-hours."]}}